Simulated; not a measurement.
{"material": "amorphous Ta₅₈Ge₃₀Zr₁₂ oxide", "nominal_atomic_percent": {"Ge": 9.12, "O": 69.6, "Ta": 17.63, "Zr": 3.65}, "how_its_cells_were_made": "The learned potential PET-MAD-S 1.6 cooled 6 melts of about 102 atoms (starting temperature 4100 to 4300 K) at 89 to 95 K/ps, with its pressure corrected to DFT's, to 45% of their starting temperature, and then to 300 K in a few ps. VASP, in r²SCAN+rVV10 without spin, then relaxed each glass's atoms and volume at 0 K. Springs kept the hot anions from pairing. So fast a quench leaves more disorder than a real glass has, and the composition may really crystallise or unmix.", "cell": "Number 4 of 6. One cell's values scatter about the glass's.", "atoms_in_the_cell": {"Ge": 9, "O": 71, "Ta": 18, "Zr": 4}, "structure": {"method": "A learned potential's quench, last relaxed in r²SCAN+rVV10 by our DFT code.", "cubic_cell_side_angstrom": 11.417, "positions_angstrom": {"Ge": [[6.55, 7.24, 7.64], [9.19, 8.74, 4.73], [3.94, 10.02, 10.28], [3.83, 1.79, 10.15], [0.43, 2.13, 4.99], [4.19, 2.13, 2.82], [6.95, 2.16, 2.89], [7.7, 0.11, 7.15], [7.09, 9.46, 9.85]], "O": [[1.1, 6.9, 8.86], [1.81, 4.31, 7.78], [5.12, 6.18, 7.43], [0.32, 7.36, 0.08], [3.25, 5.42, 0.88], [7.47, 10.43, 8.47], [3.19, 3.02, 11.21], [7.62, 8.34, 4.04], [5.64, 10.23, 3.1], [9.19, 8.01, 6.31], [0.16, 6.61, 6.35], [0.96, 4.76, 10.75], [6.18, 1.06, 7.25], [5.58, 9.68, 10.71], [8.89, 6.4, 1.97], [8.05, 3.1, 11.25], [3.77, 3.85, 2.79], [1.11, 9.28, 5.48], [4.64, 8.34, 4.24], [11.2, 3.08, 9.12], [0.63, 0.53, 4.36], [7.76, 1.23, 1.66], [7.64, 3.88, 3.05], [10.62, 3.05, 0.75], [2.81, 8.73, 10.19], [5.6, 1.61, 10.14], [8.85, 5.49, 4.62], [0.33, 2.04, 6.74], [8.36, 2.81, 8.69], [3.03, 7.73, 6.84], [8.18, 9.73, 11.14], [7.01, 7.82, 9.19], [1.27, 1.34, 0.58], [10.09, 9.13, 1.42], [4.78, 10.57, 5.8], [3.61, 9.88, 1.0], [5.51, 1.78, 3.93], [6.09, 7.75, 1.9], [6.05, 8.29, 6.35], [3.24, 7.4, 2.35], [1.41, 3.87, 2.15], [3.47, 1.93, 8.43], [0.75, 6.27, 2.72], [9.38, 0.65, 10.48], [0.85, 10.22, 11.32], [1.27, 10.07, 2.53], [9.82, 10.4, 4.65], [9.27, 0.83, 7.16], [3.27, 0.22, 10.78], [10.21, 5.49, 8.44], [10.63, 8.23, 3.78], [6.01, 3.78, 8.27], [5.72, 4.4, 10.7], [10.49, 9.18, 9.92], [10.29, 0.29, 1.37], [5.43, 2.48, 1.51], [4.25, 3.83, 6.24], [7.36, 3.41, 5.89], [3.09, 0.86, 2.44], [2.96, 5.85, 4.51], [7.47, 10.65, 5.65], [10.63, 2.97, 4.09], [8.2, 1.76, 4.15], [3.09, 1.17, 6.15], [5.92, 5.3, 1.89], [5.95, 5.71, 4.9], [1.87, 3.16, 4.97], [0.95, 9.34, 8.25], [4.15, 10.56, 8.56], [9.79, 3.82, 6.43], [7.6, 5.88, 7.21]], "Ta": [[4.75, 4.32, 0.91], [10.0, 10.29, 11.4], [2.46, 5.62, 2.7], [1.24, 8.03, 6.99], [9.99, 2.53, 7.81], [0.21, 10.13, 4.11], [4.62, 8.69, 2.26], [2.67, 2.99, 6.68], [6.13, 9.63, 4.8], [8.84, 3.46, 4.61], [0.51, 5.03, 8.97], [6.08, 4.52, 6.57], [1.06, 3.23, 0.52], [9.26, 1.71, 0.59], [2.08, 11.13, 1.16], [6.79, 3.06, 9.87], [0.87, 8.52, 10.13], [4.44, 0.33, 7.18]], "Zr": [[9.64, 6.04, 6.52], [4.31, 6.85, 5.55], [10.64, 7.27, 1.84], [7.29, 6.16, 3.07]]}}, "density": {"method": "The volume that VASP's r²SCAN+rVV10 gave after the learned potential's quench.", "known_error": "It was 4% from the measured density (root mean square) in 45 oxide glasses and dense films.", "g_per_cm3": 6.04}, "thermal_conductivity": {"method": "Calculated by the harmonic theory of Allen and Feldman, in r²SCAN+rVV10 without spin, by our plane-wave PAW DFT code. That relaxed the cell's atoms again at its volume, to 0.003 eV/Å, and found its force constants by perturbation theory, at 500 eV and Γ. They were interpolated to 4×4×4 wavevectors, with the long-ranged forces of the Born charges. A mode's diffusivity sums its couplings to the others by the heat flux, and we gave that sum's delta function a Gaussian's standard deviation of 1.1 meV, which is four spacings of the lower half of the modes. The modes have Bose–Einstein statistics, and the structure is frozen at every temperature. Anharmonicity, the long free paths of sound waves, any electrons' heat and a film's interfaces are left out.", "known_error": "It usually reads low, and it failed its check on films. For about 55 bulk oxide glasses at room temperature, it gave a median 0.8 of the measured value, and 0.65 to 1.1 for eight in ten. About a quarter of those were measured as diffusivities, which we multiplied by our own heat capacities. For 19 oxide and nitride films the median was 0.8 too, but that range was 0.5 to 1.6, and it predicted the changes between one laboratory's films no better than assuming none. In–Zn and In–Ga–Zn oxides read 0.45 to 0.75, and no oxide of Hf or Zr could be checked. Other temperatures are nearly unchecked, and the cold values can be much lower still, as Si₃N₄'s was at 100 K.", "at_300_k_w_per_m_k": 0.58, "along_x_y_and_z_at_300_k_w_per_m_k": [0.638, 0.553, 0.55], "by_temperature_w_per_m_k": {"100 K": 0.322, "150 K": 0.421, "200 K": 0.49, "250 K": 0.541, "300 K": 0.58, "400 K": 0.633, "500 K": 0.665, "600 K": 0.685}}, "dielectric_response": {"method": "Perturbation theory in r²SCAN+rVV10 by our DFT code, on a shifted 2×2×2 mesh, with the ions' part from the harmonic modes at Γ. One soft mode can dominate that part in a cell.", "known_error": "These weren't themselves checked against measurements. In 356 oxide cells both constants were a median 2% above those of a method in VASP, whose static constant erred by about 25% against measured oxides. That one was 1.6 to 1.8 times too high for five of nine films with much La or Zr, and only 0.4 to 0.6 of the four highest measured constants, those of Nb₂O₅, SrTa₂O₆, LaLuO₃ and a bismuth borate.", "electronic_dielectric_constant": 3.73, "static_dielectric_constant": 15.0, "mean_born_charges_e": {"Ge": 3.68, "O": -2.24, "Ta": 5.82, "Zr": 5.36}}, "run_times": ["r²SCAN+rVV10 relaxation, perturbation theory with a field and Allen–Feldman sums in our DFT code (102 atoms): 525 s on 16 vCPUs (AMD EPYC)."]}